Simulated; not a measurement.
{"material": "amorphous SiO₂/largely crystalline HfO₂ with an oxide layer of 75% Be and 25% Ge", "family": "dipole layers between amorphous silica and largely crystalline hafnia", "design": {"dopant": "Be", "codopant": "Ge", "share": 25}, "added_cations_1e14_per_cm2": {"Be": 5.44, "Ge": 1.81}, "method": "Learned potentials made this structure. NEP89 quenched the two films, and PET-MAD relaxed them, and then, with every mass set to 25 u, melted the middle of the stack at 5000 K, held it at 3200 K for 4.5 ps, cooled it to 1400 K in 9 ps and then to 100 K, and relaxed it. r²SCAN at 500 eV (PAW, Γ point, dipole correction) then relaxed it for up to 12 steps, towards 0.12 eV/Å. Atoms tagged 0 stayed where the potentials put them, and those tagged 2 moved as one body. The undoped stacks' and crystalline oxides' values were calculated beforehand in the DFT code, with the same PAW files. A threshold shift is the vacuum step of a blank, which is the same stack with a layer of HfO₂, less this stack's.", "check_against_measurements": "This method missed its check: for six elements, differences between mean shifts were 0.32 V off, where 0.25 was allowed and predicting no change gives 0.44. That supports a large change's direction, and not its size. The other quantities are unchecked. No measured shift was compared for Be. No measured shift was compared for Ge.", "limits": "There is no silicon channel, gate metal or fixed charge, and the layer was put at the interface by hand. The potentials have no explicit long-range electrostatics. PET-MAD's energies favour large dipoles more than r²SCAN's do, so it probably exaggerates differences between layers. The slab's free faces can set its gap. The melt's height is fixed by an assumed volume for each oxide, which the added thickness mostly repeats.", "note": "This is one small glass. Its step scatters from glass to glass by 0.6 to 1.2 V, depending on the layer, so only the mean of many is a prediction. A state's shares are as the DFT code divides it among the atoms, and another division would give other shares.", "zero_of_the_shifts": "The blank only adds HfO₂ to HfO₂, which should shift nothing, yet its vacuum step lies 0.26 ± 0.05 V from that of the stack with no layer, for an unknown cause. So the zero of these shifts is unsure by about that much, and those from the blank were mostly more negative than the measured ones.", "threshold_shift_of_all_cells_V": {"mean": 0.095, "standard_error": 0.079, "cells": 124, "mean_from_the_stack_with_no_layer": 0.355}, "r2SCAN": {"vacuum_step_hafnia_less_silica_eV": -0.692, "slab_gap_eV": 3.743, "highest_filled_state_shares": {"O": 0.95, "Si": 0.0, "Hf": 0.05, "Be": 0.0, "Ge": 0.0}, "lowest_empty_state_shares": {"O": 0.37, "Si": 0.0, "Hf": 0.61, "Be": 0.01, "Ge": 0.0}, "threshold_shift_V": -0.968, "largest_force_left_eV_per_angstrom": 0.062, "dopants": {"Be": {"effective_coordination_number": 3.4, "oxygen_bond_angstrom": 1.598, "share_of_its_oxygens_on_Si": 0.58, "share_of_its_oxygens_on_Hf": 0.53}, "Ge": {"effective_coordination_number": 4.13, "oxygen_bond_angstrom": 1.774, "share_of_its_oxygens_on_Si": 0.56, "share_of_its_oxygens_on_Hf": 0.44}}, "Si_O_Si_bridges": 40, "oxygens_on_one_Si": 16, "O_O_bonds": 0}, "structure_from_the_learned_potentials": {"cell_angstrom": [10.5, 10.5, 28.0], "elements": "O O O O O O Si O O O O Si O Si O O O O O O Si Si O O O Si O O Si Si O O Si O O O Si Si O O O Si O Si O Si O O O O O Si Si Si O O Si Si O Si O Si O Si O O O Si O O O Si O Hf Hf O O Hf O Hf Hf O O Hf O O Hf O O O O O Hf Hf Hf O O O O O O Hf O Hf O O O Hf O Hf O Hf Hf Hf O O Hf O O O O O O Hf O O O O O O O O Hf O O O Hf Hf O O Hf Hf O O O O O Be O O O Ge Be Ge Be O Be Be O O Be O", "tags": "011100101001001010101011100101000010110010110100011001110010010011011101122211221122222221111111222122221222111221111121211112221121122121222111111111111111111111", "positions_angstrom": [[5.513, 0.102, 5.623], [9.669, 0.42, 9.734], [0.768, 4.427, 13.374], [6.307, 6.935, 10.216], [1.048, 9.253, 6.386], [4.401, 6.578, 8.511], [4.326, 3.605, 9.764], [0.268, 1.223, 5.582], [4.661, 0.43, 12.525], [9.171, 1.807, 7.568], [7.974, 6.078, 5.454], [4.856, 4.218, 14.808], [6.774, 4.021, 6.432], [9.333, 6.546, 8.195], [8.39, 0.425, 13.517], [2.059, 8.61, 8.7], [9.196, 9.012, 11.672], [5.366, 3.629, 8.514], [6.742, 4.705, 11.91], [2.837, 3.448, 9.073], [5.102, 7.668, 9.435], [8.251, 4.642, 6.232], [4.24, 4.915, 10.778], [9.337, 6.865, 9.822], [8.172, 6.775, 17.107], [6.03, 10.327, 8.637], [4.247, 4.987, 6.469], [6.017, 0.149, 10.223], [10.263, 1.562, 8.72], [2.648, 9.219, 10.088], [8.074, 7.434, 7.641], [4.642, 2.486, 6.215], [9.298, 1.867, 5.948], [9.106, 3.44, 5.51], [8.323, 2.861, 12.377], [2.879, 0.58, 6.122], [5.396, 10.109, 13.709], [1.064, 5.536, 12.186], [4.71, 0.629, 8.096], [7.489, 8.835, 5.527], [2.439, 4.308, 16.644], [4.408, 0.924, 6.506], [1.328, 9.27, 11.062], [4.662, 0.792, 10.946], [7.22, 0.104, 7.583], [3.984, 5.527, 12.257], [5.75, 8.758, 8.4], [9.016, 5.047, 7.621], [2.831, 7.26, 6.566], [2.069, 2.854, 11.685], [3.298, 0.194, 10.262], [1.318, 0.357, 6.502], [1.547, 7.996, 7.293], [1.61, 3.463, 10.263], [2.539, 6.224, 12.402], [1.073, 4.969, 10.66], [7.268, 7.373, 6.207], [4.265, 6.544, 6.889], [6.544, 9.141, 12.997], [5.257, 3.793, 6.901], [1.049, 0.831, 8.039], [6.586, 6.221, 11.63], [5.643, 7.14, 6.247], [7.098, 10.354, 5.971], [4.736, 2.371, 10.714], [3.944, 8.259, 10.435], [0.276, 7.023, 7.575], [9.206, 1.796, 13.092], [7.924, 6.982, 12.184], [0.3, 2.819, 9.542], [8.124, 0.929, 5.31], [9.284, 7.362, 11.365], [2.147, 10.008, 19.024], [0.446, 1.81, 22.26], [0.447, 7.065, 22.258], [5.699, 2.963, 22.681], [9.704, 2.383, 14.526], [3.95, 5.287, 17.937], [9.2, 8.215, 22.682], [9.198, 9.65, 21.154], [0.498, 0.599, 18.466], [9.372, 9.616, 19.036], [2.192, 8.213, 22.684], [7.446, 7.066, 22.263], [7.446, 0.561, 20.673], [3.946, 0.561, 20.671], [2.197, 4.399, 21.161], [5.697, 8.214, 22.69], [9.197, 5.772, 22.631], [5.51, 4.429, 18.97], [10.253, 4.52, 16.095], [0.369, 6.95, 18.278], [8.402, 6.729, 15.003], [1.115, 5.943, 16.668], [7.464, 0.401, 18.474], [5.49, 6.73, 17.887], [7.45, 3.287, 20.866], [3.947, 5.812, 20.676], [0.45, 5.804, 20.678], [8.143, 1.534, 16.525], [0.448, 3.278, 20.869], [3.946, 7.063, 22.262], [5.694, 0.523, 22.628], [2.196, 9.648, 21.153], [2.935, 1.515, 17.432], [0.447, 8.528, 20.86], [2.2, 5.771, 22.632], [5.698, 4.404, 21.157], [2.012, 2.317, 14.546], [4.072, 0.179, 18.394], [6.45, 7.198, 14.907], [5.696, 9.651, 21.158], [9.2, 4.401, 21.16], [7.182, 5.436, 18.383], [4.378, 2.94, 15.727], [9.041, 4.551, 18.926], [8.96, 0.002, 15.465], [10.364, 7.244, 15.786], [2.195, 2.96, 22.689], [5.854, 9.818, 19.118], [3.947, 3.286, 20.872], [10.485, 6.746, 12.235], [2.942, 6.88, 16.843], [4.759, 7.676, 16.208], [2.142, 5.172, 18.963], [9.196, 0.52, 22.626], [3.948, 8.534, 20.873], [0.446, 0.554, 20.675], [4.573, 8.791, 14.313], [9.186, 1.667, 18.782], [7.446, 5.813, 20.678], [0.604, 2.221, 17.177], [9.539, 8.263, 17.496], [9.197, 2.962, 22.686], [5.695, 5.772, 22.631], [4.293, 9.363, 17.009], [7.447, 1.817, 22.256], [9.26, 3.22, 17.401], [7.446, 8.535, 20.872], [2.195, 0.518, 22.625], [3.946, 1.813, 22.257], [6.258, 2.211, 15.975], [0.002, 9.994, 16.715], [7.904, 9.536, 16.924], [10.481, 1.073, 12.304], [6.357, 3.668, 14.42], [7.342, 3.944, 17.02], [1.01, 6.107, 19.335], [8.644, 4.992, 14.075], [5.207, 6.675, 12.536], [8.741, 8.707, 14.423], [2.241, 2.588, 16.226], [1.731, 3.05, 13.214], [10.393, 10.268, 11.169], [5.739, 7.854, 13.642], [4.023, 4.437, 13.445], [8.108, 9.391, 13.1], [7.545, 4.03, 13.09], [4.737, 5.436, 15.853], [5.811, 1.446, 17.806], [9.942, 4.074, 14.49], [5.969, 0.583, 14.859]]}, "structure_after_r2SCAN": {"cell_angstrom": [10.5, 10.5, 28.0], "elements": "O O O O O O Si O O O O Si O Si O O O O O O Si Si O O O Si O O Si Si O O Si O O O Si Si O O O Si O Si O Si O O O O O Si Si Si O O Si Si O Si O Si O Si O O O Si O O O Si O Hf Hf O O Hf O Hf Hf O O Hf O O Hf O O O O O Hf Hf Hf O O O O O O Hf O Hf O O O Hf O Hf O Hf Hf Hf O O Hf O O O O O O Hf O O O O O O O O Hf O O O Hf Hf O O Hf Hf O O O O O Be O O O Ge Be Ge Be O Be Be O O Be O", "tags": "011100101001001010101011100101000010110010110100011001110010010011011101122211221122222221111111222122221222111221111121211112221121122121222111111111111111111111", "positions_angstrom": [[5.513, 0.102, 5.623], [9.714, 0.399, 9.728], [1.007, 4.422, 13.379], [6.388, 6.87, 10.123], [1.048, 9.253, 6.386], [4.401, 6.578, 8.511], [4.328, 3.544, 9.747], [0.268, 1.223, 5.582], [4.65, 0.271, 12.468], [9.171, 1.807, 7.568], [7.974, 6.078, 5.454], [5.074, 3.842, 14.574], [6.774, 4.021, 6.432], [9.333, 6.546, 8.195], [8.462, 0.269, 13.401], [2.059, 8.61, 8.7], [9.209, 8.901, 11.453], [5.366, 3.629, 8.514], [6.894, 4.495, 11.607], [2.837, 3.448, 9.073], [5.153, 7.638, 9.424], [8.251, 4.642, 6.232], [4.275, 4.865, 10.72], [9.4, 6.734, 9.804], [8.494, 6.364, 16.771], [6.03, 10.327, 8.637], [4.247, 4.987, 6.469], [6.036, 0.148, 10.213], [10.263, 1.562, 8.72], [2.698, 9.14, 10.089], [8.074, 7.434, 7.641], [4.642, 2.486, 6.215], [9.298, 1.867, 5.948], [9.106, 3.44, 5.51], [8.494, 2.623, 12.092], [2.879, 0.58, 6.122], [5.423, 9.832, 13.539], [1.202, 5.524, 12.159], [4.71, 0.629, 8.096], [7.489, 8.835, 5.527], [2.714, 3.981, 16.246], [4.408, 0.924, 6.506], [1.39, 9.119, 11.071], [4.653, 0.73, 10.925], [7.22, 0.104, 7.583], [4.085, 5.418, 12.214], [5.75, 8.758, 8.4], [9.016, 5.047, 7.621], [2.831, 7.26, 6.566], [2.042, 2.755, 11.572], [3.299, 0.133, 10.222], [1.318, 0.357, 6.502], [1.547, 7.996, 7.293], [1.603, 3.446, 10.202], [2.679, 6.192, 12.417], [1.17, 4.968, 10.642], [7.268, 7.373, 6.207], [4.265, 6.544, 6.889], [6.606, 8.962, 12.75], [5.257, 3.793, 6.901], [1.049, 0.831, 8.039], [6.706, 6.024, 11.457], [5.643, 7.14, 6.247], [7.098, 10.354, 5.971], [4.704, 2.314, 10.712], [4.004, 8.204, 10.448], [0.276, 7.023, 7.575], [9.304, 1.614, 12.962], [8.022, 6.771, 12.095], [0.27, 2.864, 9.486], [8.124, 0.929, 5.31], [9.367, 7.255, 11.322], [2.501, 9.5, 18.606], [0.795, 1.255, 21.814], [0.796, 6.51, 21.812], [6.048, 2.408, 22.235], [9.819, 2.31, 14.333], [4.249, 4.891, 17.72], [9.549, 7.66, 22.236], [9.546, 9.095, 20.708], [0.944, 0.208, 18.034], [9.675, 9.105, 18.64], [2.54, 7.658, 22.238], [7.795, 6.512, 21.817], [7.795, 0.006, 20.227], [4.295, 0.006, 20.225], [2.546, 3.844, 20.715], [6.046, 7.66, 22.244], [9.546, 5.218, 22.185], [5.86, 3.935, 18.532], [10.467, 4.259, 15.823], [0.778, 6.263, 17.712], [8.599, 6.505, 14.653], [1.466, 5.593, 15.91], [7.826, -0.093, 18.073], [5.792, 6.36, 17.68], [7.799, 2.732, 20.42], [4.296, 5.257, 20.23], [0.799, 5.249, 20.232], [8.394, 1.024, 16.162], [0.797, 2.723, 20.423], [4.295, 6.508, 21.816], [6.043, -0.032, 22.182], [2.544, 9.093, 20.707], [3.124, 1.12, 17.201], [0.796, 7.973, 20.414], [2.548, 5.216, 22.186], [6.047, 3.849, 20.711], [2.22, 2.011, 14.249], [4.417, -0.21, 18.058], [6.662, 6.986, 14.667], [6.045, 9.096, 20.713], [9.549, 3.846, 20.714], [7.522, 4.979, 17.991], [4.592, 2.523, 15.445], [9.37, 4.048, 18.505], [9.335, -0.488, 15.176], [10.593, 6.991, 15.318], [2.544, 2.405, 22.243], [6.206, 9.326, 18.67], [4.296, 2.731, 20.426], [10.587, 6.702, 12.218], [3.258, 6.459, 16.528], [5.054, 7.283, 16.018], [2.487, 4.417, 18.664], [9.544, -0.035, 22.18], [4.296, 7.98, 20.427], [0.795, -0.001, 20.229], [4.669, 8.464, 14.067], [9.561, 1.171, 18.342], [7.794, 5.258, 20.232], [0.908, 1.835, 16.729], [9.968, 7.735, 17.202], [9.546, 2.408, 22.24], [6.044, 5.218, 22.185], [4.55, 9.006, 16.66], [7.796, 1.262, 21.81], [9.568, 2.74, 16.944], [7.795, 7.98, 20.426], [2.544, -0.037, 22.179], [4.295, 1.258, 21.811], [6.541, 1.84, 15.711], [0.395, 9.536, 16.399], [8.302, 9.014, 16.527], [10.626, 0.832, 12.314], [6.512, 3.277, 14.045], [7.66, 3.498, 16.601], [1.256, 5.3, 18.79], [8.772, 4.75, 13.779], [5.376, 6.451, 12.427], [8.928, 8.444, 13.978], [2.576, 2.236, 15.917], [1.87, 2.908, 13.09], [10.473, 10.136, 11.086], [5.898, 7.65, 13.447], [4.109, 4.268, 13.34], [8.142, 9.279, 12.86], [7.672, 3.766, 12.79], [5.154, 4.994, 15.688], [6.126, 1.046, 17.514], [10.047, 3.906, 14.288], [6.05, 0.215, 14.706]]}, "run_times": ["melt and quench of 2 cells with the learned potential PET-MAD, 64 runs (162 atoms): 2,275 to 5,627 s each on 4 vCPUs (AMD EPYC, Intel Xeon).", "r²SCAN relaxation, 128 runs (162 atoms): 109 to 960 s each on 16 vCPUs (AMD EPYC, Intel Xeon).", "HSE06 single point, 4 runs (162 atoms): 334 to 816 s each on 16 vCPUs (AMD EPYC, Intel Xeon)."]}